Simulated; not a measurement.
{"reaction": "Pt(CO)3(NMe3) → Pt(CO)2(NMe3) + CO", "what": "Loss of CO from tricarbonyl(trimethylamine)platinum as a neutral molecule, in the gas", "ligands": {"CO": "carbonyl", "NMe3": "trimethylamine"}, "about": "Each species is calculated as one uncharged molecule in vacuum, in its lowest form found, whatever its form in a real solid, liquid or vapour. Molecules are chosen to fill series, and some have never been made.", "series": ["Loss of CO from Pt(CO)3Z (Z neutral) as a neutral molecule, in the gas"], "method": {"program": "The DFT code, in Gaussian basis sets, with all electrons and scalar relativity (X2C).", "structures": "Shapes, conformers and spins were searched with the learned potential OrbMol-v2. The lowest few of each spin were then relaxed in PBE0-D3(BJ), which also gave the harmonic vibrations. That used x2c-TZVPPall on C and H, and the energies' basis on other atoms.", "energies": "Single points on those structures, each with a search for lower electronic states, in x2c-TZVPPall (quadruple zeta from K on) with added diffuse functions, and with no counterpoise correction. Open shells are unrestricted, and so is a singlet where that lowers it. Each species has the spin that is lowest in ωB97M-V, which is the main method. ωB97M(2) is a double hybrid.", "CCSD(T)": "On restricted Hartree–Fock orbitals, in x2c-TZVPPall, plus MP2's change on going to x2c-QZVPPall with added diffuse functions. Hf to Hg instead have cc-pwCVTZ-PP and cc-pwCVQZ-PP, with core potentials. The valence is correlated, with any shells just under it, and the rest is frozen. It isn't extrapolated to a complete basis.", "thermal_terms": "An ideal gas at 1 bar, of rigid rotors with PBE0-D3(BJ)'s unscaled harmonic vibrations. The entropy of modes under about 100 cm⁻¹ is damped by Grimme's formula. Only one conformer counts, so entropies and free energies of floppy molecules are rough. All the methods share these terms, and the spin–orbit shift.", "charges_and_bond_orders": "Intrinsic charges and spin populations come from the DFT code's own form of intrinsic atomic orbitals, and bond orders are Wiberg–Mayer indices in similar orbitals.", "spin_orbit_coupling": "Its shift is that of self-consistent two-component PBE0, in a triple-zeta basis with spin–orbit core potentials on heavy atoms. A light degenerate radical has its first-order lowering instead, and a free F, Cl or Br atom has its hydride's shift plus that lowering (an atom's from the DFT code's built-in PBE atom)."}, "check_against_measurements": "This reaction counts as unchecked, as the check had too few cases like it. On 25 measured binding enthalpies of neutral ligands (mostly CO on transition metals, and amines and ethers on group 13), ωB97M-V is off by a mean of 13 kJ/mol (12%), and misses the marks that were set beforehand.", "check_of_the_search": "Of 139 random reactions that were searched again, with 2.5 times the effort and other random starts, 0 of 263 species and 2 of 32 saddles came out over 4 kJ/mol lower. The largest fall in a barrier was 41 kJ/mol (13%). The reaction enthalpies moved by a mean of 0.1 kJ/mol (0.04%). That leaves out 1 whose repeat hadn't ended.", "products_less_reactants": {"enthalpy_at_298_K_kJ_per_mol": {"ωB97M-V": 58.9, "PBE0-D3(BJ)": 77.5, "r²SCAN-D4": 87.1, "ωB97M(2)": 64.1, "CCSD(T)": 51.0}, "agreement": "The 5 values agree on its sign. They span 36 kJ/mol, or 61% of ωB97M-V's.", "its_parts_kJ_per_mol": {"ωB97M-V electronic energy": 61.7, "spin–orbit shift": 1.6, "PBE0-D3(BJ) zero-point energy": -5.4, "heating to 298 K": 1.1}, "PBE0-D3(BJ)_entropy_at_298_K_J_per_mol_K": 155, "ωB97M-V_Gibbs_energy_at_1_bar_kJ_per_mol": {"298 K": 13, "500 K": -21, "700 K": -54}, "D3(BJ)_dispersion's_part_of_PBE0's_value_kJ_per_mol": 9.5}, "the_broken_bond_in_PBE0-D3(BJ)": {"ligand": "CO", "distances_Å": {"Pt–C": 1.912}, "bond_order": 0.81, "relaxed_force_constant_N_per_m": 255, "ligand's_intrinsic_charge_e": -0.25, "ligand's_Bader_charge_e": -0.15, "electronic_energy_to_part_the_unrelaxed_fragments_kJ_per_mol": 190, "their_relaxation_afterwards_kJ_per_mol": {"the rest": -108, "the ligand": -2}}, "ceilings_on_the_rate": {"method": "A rough ceiling, as no path was searched: the equilibrium constant, times the rate at which the two products would rejoin if every collision of hard spheres 5 Å across did so, and at most kT/h. A barrier to rejoining, a change of spin or the need to line up makes the real rate lower, perhaps by powers of ten. It's the forward rate alone, in the high-pressure limit, so a small molecule at a reactor's pressure can be far slower, and a surface far faster. The rates aren't checked against measurements, and an error of 10 kJ/mol changes one 8-fold at 300 °C. The methods share their entropies, whose error can be tenfold too, and isn't in the spread.", "200 °C": {"log10_of_the_rate_per_s": {"ωB97M-V": 11.7, "PBE0-D3(BJ)": 9.6, "r²SCAN-D4": 8.6, "ωB97M(2)": 11.1, "CCSD(T)": 12.5}, "spread_across_methods_in_powers_of_ten": 4.0, "in_ωB97M-V": {"set_by": "the products' parting", "ΔH_kJ_per_mol": 57, "log10_of_the_prefactor_of_exp(−ΔH/RT)_per_s": 18.0}}, "300 °C": {"log10_of_the_rate_per_s": {"ωB97M-V": 12.8, "PBE0-D3(BJ)": 11.1, "r²SCAN-D4": 10.3, "ωB97M(2)": 12.3, "CCSD(T)": 13.1}, "spread_across_methods_in_powers_of_ten": 2.8, "at the cap that kT/h sets": ["CCSD(T)"], "in_ωB97M-V": {"set_by": "the products' parting", "ΔH_kJ_per_mol": 56, "log10_of_the_prefactor_of_exp(−ΔH/RT)_per_s": 17.9}}, "400 °C": {"log10_of_the_rate_per_s": {"ωB97M-V": 13.1, "PBE0-D3(BJ)": 12.2, "r²SCAN-D4": 11.4, "ωB97M(2)": 13.1, "CCSD(T)": 13.1}, "spread_across_methods_in_powers_of_ten": 1.7, "at the cap that kT/h sets": ["ωB97M-V", "ωB97M(2)", "CCSD(T)"]}}, "species": [{"species": "Pt(CO)3(NMe3)", "name": "tricarbonyl(trimethylamine)platinum", "formula": "C6H9NO3Pt", "spin": "singlet", "starts_relaxed": {"by the learned potential": 24, "by DFT, until clearly higher": 3}, "in_PBE0-D3(BJ)": {"bonds_to_the_centre": [{"ligand": "CO", "count": 3, "distances_Å": {"Pt–C": 1.912}, "bond_order": 0.81, "relaxed_force_constant_N_per_m": 255, "ligand's_intrinsic_charge_e": -0.25}, {"ligand": "NMe3", "count": 1, "distances_Å": {"Pt–N": 2.542}, "bond_order": 0.08, "relaxed_force_constant_N_per_m": 23, "ligand's_intrinsic_charge_e": 0.08}], "angles_degrees": {"C–Pt–C": [117], "C–Pt–N": [100, 101]}, "centre's_charge_e": {"intrinsic": 0.66, "Bader": 0.33}, "dipole_moment_D": 4.21, "highest_filled_level_eV": -6.53, "orbital_gap_eV": 4.75, "zero_point_energy_kJ_per_mol": 383.1, "entropy_at_298_K_J_per_mol_K": 504, "strongest_harmonic_infrared_bands_[cm⁻¹,km/mol]": [[401, 124], [862, 81], [2098, 2493], [2157, 183], [2984, 272]], "atoms_Å": "Pt 0.000 0.000 0.000; C -1.233 -0.875 -1.170; O -1.971 -1.324 -1.914; C -0.711 1.357 1.145; O -1.140 2.216 1.759; C 1.773 0.273 -0.662; O 2.798 0.494 -1.109; C 1.278 -1.341 2.744; N 0.417 -1.853 1.689; C -0.860 -2.275 2.245; C 1.062 -2.968 1.012; H 0.798 -0.495 3.235; H 1.488 -2.114 3.498; H 2.222 -1.002 2.318; H -1.508 -2.640 1.449; H -0.727 -3.077 2.987; H -1.350 -1.430 2.728; H 0.423 -3.330 0.206; H 2.008 -2.641 0.582; H 1.258 -3.798 1.707"}}, {"species": "Pt(CO)2(NMe3)", "name": "dicarbonyl(trimethylamine)platinum", "formula": "C5H9NO2Pt", "spin": "singlet", "starts_relaxed": {"by the learned potential": 24, "by DFT, until clearly higher": 1}, "in_PBE0-D3(BJ)": {"bonds_to_the_centre": [{"ligand": "CO", "count": 2, "distances_Å": {"Pt–C": 1.867}, "bond_order": 0.99, "relaxed_force_constant_N_per_m": 301, "ligand's_intrinsic_charge_e": -0.22}, {"ligand": "NMe3", "count": 1, "distances_Å": {"Pt–N": 2.345}, "bond_order": 0.15, "relaxed_force_constant_N_per_m": 59, "ligand's_intrinsic_charge_e": 0.11}], "angles_degrees": {"C–Pt–C": [132], "C–Pt–N": [114]}, "centre's_charge_e": {"intrinsic": 0.34, "Bader": 0.22}, "dipole_moment_D": 5.51, "highest_filled_level_eV": -6.35, "orbital_gap_eV": 4.68, "zero_point_energy_kJ_per_mol": 364.3, "entropy_at_298_K_J_per_mol_K": 462, "strongest_harmonic_infrared_bands_[cm⁻¹,km/mol]": [[862, 72], [1502, 70], [2076, 1620], [2131, 438], [2995, 229]], "atoms_Å": "Pt 0.000 0.000 0.000; C 0.381 1.336 1.247; O 0.751 2.109 2.007; C 1.086 -1.262 -0.845; O 1.858 -1.981 -1.290; C -2.393 -0.736 -1.935; N -2.260 -0.126 -0.613; C -2.940 -0.950 0.383; C -2.846 1.212 -0.635; H -1.851 -0.141 -2.668; H -3.450 -0.796 -2.234; H -1.969 -1.739 -1.919; H -2.836 -0.494 1.367; H -4.009 -1.049 0.146; H -2.489 -1.941 0.407; H -2.306 1.836 -1.347; H -3.904 1.171 -0.929; H -2.765 1.663 0.352"}}, {"species": "CO", "name": "carbon monoxide", "formula": "CO", "smiles": "[C-]#[O+]", "spin": "singlet"}], "run_times": ["search over shapes, conformers and spins, with the learned potential OrbMol-v2, 3 runs (2 to 20 atoms): 11 to 72 s each on 4 vCPUs (AMD EPYC, Intel Xeon).", "PBE0-D3(BJ) relaxations and vibrations, in the DFT code, 2 runs (18 to 20 atoms): 392 to 768 s each on 8 vCPUs (AMD EPYC).", "single points in four functionals, with PBE0's charges and bond orders, in the DFT code, 2 runs (18 to 20 atoms): 171 to 347 s each on 8 vCPUs (AMD EPYC).", "PBE0-D3(BJ) relaxations and vibrations, in the DFT code (2 atoms): 6 s on 4 vCPUs (AMD EPYC).", "single points in four functionals, with PBE0's charges and bond orders, in the DFT code (2 atoms): 9 s on 4 vCPUs (AMD EPYC).", "PBE0 single points without and with spin–orbit coupling, in the DFT code, 2 runs (18 to 20 atoms): 17 to 27 s each on 8 vCPUs (AMD EPYC).", "CCSD(T) in a triple-zeta basis, and MP2 in a quadruple-zeta one, in the DFT code (20 atoms): 30 s on one H200.", "CCSD(T) in a triple-zeta basis, and MP2 in a quadruple-zeta one, in the DFT code (18 atoms): 611 s on 32 vCPUs (AMD EPYC).", "PBE0 single points without and with spin–orbit coupling, in the DFT code (2 atoms): 3 s on 4 vCPUs (AMD EPYC).", "CCSD(T) in a triple-zeta basis, and MP2 in a quadruple-zeta one, in the DFT code (2 atoms): 3 s on 4 vCPUs (AMD EPYC).", "PBE0-D3(BJ) single points of the two unrelaxed fragments, in the DFT code (18 atoms): 36 s on 8 vCPUs (AMD EPYC)."]}